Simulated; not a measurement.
{"formula": "Sr2ThHfP4", "space_group": "P2/m", "property": "relaxed structure and formation energy", "method": {"name": "r²SCAN+rVV10", "program": "our DFT code"}, "notes": ["A learned potential took the relaxation's first steps, and DFT finished it. No distortion of lower symmetry was looked for, except any that an order of spins or orbitals brings, so the crystal may be unstable against one.", "The values with spin–orbit coupling rest on a further run, with no atom moved. All the others leave it out. In our tests on ThN and ThTe, the coupling raised the formation energy by 0.01 eV per atom in our DFT code, but by 0.06 and 0.03 in VASP.", "The hull is built from a list of measured and predicted phases of these elements, in the same method. Most of those were relaxed by a learned potential and then loosely by DFT, which in a few left the potential's cell as it was.", "In our tests the cohesive energies of 22 transition metals missed by 0.4 eV per atom on average, and a compound carries its elements' errors in proportion.", "In our tests the cohesive energies of Th to Cm missed by up to 1 eV per atom.", "A label such as Sr1 counts that element's sites, in the structure's order.", "Our list of phases has no other structure of this formula, so none was compared.", "Thorium has no stable isotope, so this crystal is radioactive."], "caution": "Some of these results are doubtful; see the notes after them.", "values": {"formation_energy_eV_per_atom": -1.476, "energy_above_hull_meV_per_atom": 43, "cohesive_energy_eV_per_atom": 5.36, "band_gap_eV": 0.0, "states_at_fermi_level_per_eV_per_atom": 0.008, "unenhanced_sommerfeld_coefficient_mJ_per_K2_per_mol_of_atoms": 0.02, "density_g_per_cm3": 5.89, "volume_Å3_per_atom": 25.03, "magnetic_order": "none", "formation_energy_with_spin_orbit_eV_per_atom": -1.475, "band_gap_with_spin_orbit_eV": 0.0, "states_at_fermi_level_with_spin_orbit_per_eV_per_atom": 0.009, "dimensions_of_bonding": 3, "is_polar": false, "nearest_neighbours_Å": {"Hf–P": 2.7, "Th–P": 2.87, "Sr–P": 3.0}, "neighbours": {"Sr1": "6 P (4 at 3.13 and 2 at 3.15 Å) [SrP₆ octahedron, angles 81 to 99°]", "Sr2": "6 P (2 at 3.00 and 4 at 3.01 Å) [SrP₆ octahedron, angles 80 to 100°]", "Th": "6 P at 2.87 Å [ThP₆ octahedron, angles 83 to 97°]", "Hf": "6 P (2 at 2.70 and 4 at 2.74 Å) [HfP₆ octahedron, angles 83 to 97°]", "P1": "1 Hf at 2.70 Å, 2 Th at 2.87 Å and 3 Sr (2 at 3.01 and 1 at 3.15 Å)", "P2": "2 Hf at 2.74 Å, 1 Th at 2.87 Å and 3 Sr (1 at 3.00 and 2 at 3.13 Å)"}, "lowest_mixture_of_other_formulas": [{"formula": "SrHfP2", "space_group": "R-3m", "share_of_atoms": 0.5, "formation_energy_eV_per_atom": -1.411, "structure_is_from": "Alexandria"}, {"formula": "SrThP2", "space_group": "R-3m", "share_of_atoms": 0.5, "formation_energy_eV_per_atom": -1.625, "structure_is_from": "Alexandria"}], "energy_above_that_mixture_meV_per_atom": 43}, "structure": {"cell": {"a": 7.063, "b": 4.088, "c": 7.32, "beta": 108.67}, "sites": [["Sr", "1a", 0, 0, 0], ["Sr", "1e", 0.5, 0.5, 0], ["Th", "1f", 0, 0.5, 0.5], ["Hf", "1g", 0.5, 0, 0.5], ["P", "2m", 0.2579, 0, 0.72], ["P", "2n", 0.278, 0.5, 0.2875]], "relaxed_in": "r²SCAN+rVV10", "before_relaxation": {"source": "a calculated one from the Alexandria database", "space_group": "P2/m", "cell": {"a": 7.076, "b": 4.1, "c": 7.346, "beta": 108.64}, "sites": [["Sr", "1a", 0, 0, 0], ["Sr", "1e", 0.5, 0.5, 0], ["Th", "1f", 0, 0.5, 0.5], ["Hf", "1g", 0.5, 0, 0.5], ["P", "2m", 0.2574, 0, 0.719], ["P", "2n", 0.2783, 0.5, 0.2884]]}}, "notes_on_the_results": {"notes": ["The states at the Fermi level are averaged over about 0.1 eV. The mesh of k-points doesn't resolve so few, so they and the Sommerfeld coefficient are only rough.", "Through its 6 P, Sr1 shares edges with 6 Sr, 4 Th and 2 Hf, and corners with 6 Hf. Through its 6 P, Sr2 shares edges with 6 Sr, 2 Th and 4 Hf, and corners with 6 Th. Through its 6 P, Th shares edges with 6 Sr, 2 Th and 4 Hf, and corners with 6 Sr. Through its 6 P, Hf shares edges with 6 Sr, 4 Th and 2 Hf, and corners with 6 Sr.", "The formation energy is relative to fcc Sr (ferromagnetic in r²SCAN+rVV10, unlike the real metal; the moments lower that metal by about 8 meV per Sr atom), fcc Th, hcp Hf and black P (measured enthalpies usually start from red P or else from white P, which lies higher).", "No moments survive from a start with parallel spins.", "Any gap is under 0.05 eV, as the valence and conduction bands touch or nearly do.", "With spin–orbit coupling any gap is at most 0.02 eV.", "Its bands, in r²SCAN+rVV10, touch or overlap only slightly, and that functional can close a real gap."], "on_the_method": {"known_error": "On compounds with a large volume per atom in our tests, it missed measured formation enthalpies by 0.06 eV per atom and volumes by 1.7% on average. Its competing phases and elements may have used any of our builds. Put on one zero, their energies agreed within 0.13 meV per atom in nine of ten, but about one magnetic run in fifty ended in another state."}}, "run_times": {"relaxation_and_ground_state": ["The learned potential PET-MAD, first guess at the structure, which DFT may not use (8 atoms): 17 s on 4 vCPUs (Intel Xeon).", "Our DFT code, r²SCAN+rVV10 single point, 2 runs (8 atoms): 8 s (168 k-points, light settings) and 12 s (50 k-points, spin-polarised) on 4 vCPUs (Intel Xeon).", "Our DFT code, r²SCAN+rVV10 single point, 2 runs (8 atoms): 5 s (168 k-points, spin-polarised, light settings) and 8 s (420 k-points) on 16 vCPUs (Intel Xeon).", "Our DFT code, r²SCAN+rVV10 relaxation (8 atoms, 200 k-points, 5 steps): 11 s on 16 vCPUs (Intel Xeon).", "Our DFT code, r²SCAN+rVV10 single point with band energies, 3 runs (8 atoms, 240 k-points): from 5 s (bands at 10 k-points) to 24 s (bands at 1,046 k-points) on 16 vCPUs (Intel Xeon), summing to 44 s.", "Our DFT code, r²SCAN+rVV10 single point with density of states (8 atoms, 96 k-points, 768-point k-mesh for the density of states): 11 s on 16 vCPUs (Intel Xeon).", "Our DFT code, r²SCAN+rVV10+SOC single point with density of states (8 atoms, 96 k-points, 768-point k-mesh for the density of states): 49 s on 16 vCPUs (AMD EPYC).", "Our DFT code, r²SCAN+rVV10+SOC single point with band energies (8 atoms, 96 k-points, bands at 12 k-points): 10 s on 16 vCPUs (Intel Xeon).", "Together these used 39 vCPU-minutes."]}}